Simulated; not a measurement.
{"formula": "Ni2IrZn", "space_group": "Pmm2", "property": "orbital make-up of the electronic states", "method": {"name": "r²SCAN, with Löwdin's projections of the states", "program": "our DFT code", "known_error": "In our tests on 61 crystals, our DFT code and VASP agreed within 0.05 eV on a centre and 1 point on a share nine times in ten, but another choice of orbitals often changes a share by 10 to 60% of itself, and typically moves a centre by 0.1 eV, or by 0.3 for an early metal's d and 0.7 for a metal's p."}, "notes": ["Our DFT code projects the states on free atoms' orbitals, made orthogonal by Löwdin's method, and our own script averages over energy, so counts and shares are approximate.", "The values leave out spin–orbit coupling."], "caution": "The crystal's structure or ground state is in some doubt; see the notes after the results.", "values": {"filled_shells": null, "shares_at_the_fermi_level_percent": null}, "structure": {"cell": {"a": 2.618, "b": 4.199, "c": 4.395}, "sites": [["Ni", "1a", 0, 0, 0], ["Ni", "1b", 0, 0.5, 0.358], ["Ir", "1c", 0.5, 0, 0.49], ["Zn", "1d", 0.5, 0.5, 0.865]], "relaxed_in": "r²SCAN", "starting_structure": "a calculated one from the Alexandria database"}, "ground_state": {"method": "r²SCAN", "program": "our DFT code", "energy_above_hull_meV_per_atom": 34, "magnetic_order": "ferromagnetic", "kind_of_order_is_decided_in_this_method": false}, "notes_on_the_results": {"notes": ["A run for this analysis departs from the ground state's: a moment differs by 0.21 μB. So one of the two isn't converged, or they are in different states. For that reason its figures, which follow, don't count as the crystal's values. Filled states per atom, of the shells that this analysis covers, with their centre, and in brackets their mean energies around the 10% and the 90% mark: Ni 3d, 8.9 electrons at −1.88 eV (−4.04 to −0.58); Ir 5d, 8.1 electrons at −3.50 eV (−5.96 to −0.59); Zn 3d, 10.0 electrons at −7.46 eV (−7.86 to −6.62). Energies are from the Fermi level, and states are counted down to −12 eV, or −17 for Zn 3d. A shell may have gaps between its marks, and a little weight in a distant band can pull either one far out.", "A run for this analysis departs from the ground state's: a moment differs by 0.21 μB. So one of the two isn't converged, or they are in different states. For that reason its figures, which follow, don't count as the crystal's values. States at the Fermi level, per eV and per atom of each element: Ni 3d 1.056, Ir 5d 1.387 and Zn 3d 0.012. So the states there are 54% Ni 3d, 35% Ir 5d and 11% in other orbitals. All the states, of both spins, per eV and atom: 0.983 at the Fermi level. Below it they average 1.090 over 0.3 eV and 1.564 over 1.5 eV, and above it 0.860 and 0.560. Within 1.5 eV of the Fermi level, and averaged over about 0.1 eV, that density is highest (2.31) at −1.00 eV, and stays above half of that from −2.78 to −0.48 eV, which reaches beyond those 1.5 eV. It is lowest (0.31) at the upper end of that range.", "The remaining notes are on the crystal's structure and ground state.", "Another structure of this formula, one from Alexandria in space group Cmmm, lies 23 meV per atom below the crystal.", "The magnetic order is undecided, since the lowest states are too close to rank with confidence. DFT often gives a metal weak moments that the real one lacks, so this one's may not be real.", "The moments vanish in a run with spin–orbit coupling, so the magnetic order that is given may exist only without it."]}, "run_times": {"this_property": ["Our DFT code, r²SCAN single point with density of states, 3 runs (4 atoms, 6,000-point k-mesh for the density of states, spin-polarised): from 56 s (3,120 k-points) to 86 s (936 k-points) on 16 vCPUs, summing to 3.7 min."]}}